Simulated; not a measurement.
{"formula": "La2NICl2", "space_group": "C2/m", "property": "effective masses", "method": {"name": "r²SCAN+rVV10 without spin–orbit coupling or phonons, as the bare bands' conductivity masses, averaged over each edge's carriers at 300 K", "program": "The DFT code and BoltzTraP2 26.3.1"}, "notes": ["A carrier's mass is the harmonic mean over directions.", "The distance to the next band is the least at one k-point, among the states within 0.1 eV of the edge.", "Values are capped at 50 mₑ. A heavier mass is only rough, and the interpolation's noise can make it far too light.", "Coordinates of k are in the reciprocal axes of the conventional cell.", "The remaining notes are on the crystal's structure and ground state.", "The gap of a halide in r²SCAN+rVV10 is typically 25 to 35% too narrow, by our tests."], "caution": "Some of these results are doubtful; see the notes after them.", "structure": {"cell": {"a": 16.007, "b": 4.159, "c": 11.221, "beta": 116.54}, "sites": [["La", "4i", 0.0941, 0, 0.4531], ["La", "4i", 0.3695, 0, 0.2206], ["N", "4i", 0.0717, 0, 0.6484], ["I", "4i", 0.1413, 0, 0.0205], ["Cl", "4i", 0.2728, 0, 0.3903], ["Cl", "4i", 0.4392, 0, 0.7402]], "relaxed_in": "r²SCAN+rVV10", "starting_structure": "a calculated one from the Open Quantum Materials Database"}, "values": {"electron_mass_mₑ": 3.9, "electron_masses_by_direction_mₑ": {"along b": 1.7, "at 2° from c": 6.6, "at 2° from the normal to the bc plane": 23}, "electron_density_of_states_mass_mₑ": 3.6, "effective_density_of_conduction_states_at_300_K_per_cm3": 1.7e+20, "conduction_bottom_at": "zone-boundary point k = (1, 0, 0)", "distance_to_the_next_conduction_band_eV": 1.14, "hole_mass_mₑ": 2.4, "hole_masses_by_direction_mₑ": {"along b": 0.81, "along c": "over 50", "normal to the bc plane": "over 50"}, "hole_density_of_states_mass_mₑ": 6.4, "effective_density_of_valence_states_at_300_K_per_cm3": 4.1e+20, "valence_top_at": "zone-boundary point k = (0.5, 0.5, 0)", "distance_to_the_next_valence_band_eV": 0.27}, "ground_state": {"method": "r²SCAN+rVV10", "program": "dft", "energy_above_hull_meV_per_atom": 55, "magnetic_order": "none"}, "notes_on_the_results": {"notes": ["Holes, whose edge lies at the zone-boundary point k = (0.5, 0.5, 0): 0.81 mₑ along b, 87 along c and 1300 normal to the bc plane, with a harmonic mean of 2.41. Their density-of-states mass, with all bands and valleys, is 6.42 mₑ. At the edge's own wavevector, the next band lies 0.49 eV lower. Among the states within 0.1 eV of the edge, that vertical distance falls to about 0.27 eV."], "on_the_method": {"known_error": "We have no test on bands as narrow as its electrons', whose masses depend strongly on the functional, and whose real carriers often hop as small polarons, while in our tests the holes' masses of nine semiconductors were 13% off HSE06's."}}, "run_times": {"this_property": ["r²SCAN+rVV10 single point with band energies, 5 runs (12 atoms, 36 k-points): from 11 s to 33 s (both of those: bands at 320 k-points) on 16 vCPUs, summing to 1.8 min.", "BoltzTraP2, band interpolation and Boltzmann transport (12 atoms, 6 bands, 533 irreducible k-points): 6 s on 4 vCPUs (AMD EPYC).", "Together these used 29 vCPU-minutes."]}}